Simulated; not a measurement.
{"formula": "Y3ZrP4", "space_group": "Cmmm", "property": "relaxed structure and formation energy", "method": {"name": "r²SCAN", "program": "dft", "known_error": "On compounds other than oxides and halides in our tests, it missed measured formation enthalpies by 0.06 eV per atom and volumes by 1.6% on average. Its competing phases and elements may have used any of our builds. Put on one zero, their energies agreed within 0.13 meV per atom in nine of ten, but about one magnetic run in fifty ended in another state."}, "notes": ["A learned potential took the relaxation's first steps, and DFT finished it. No distortion of lower symmetry was looked for, except any that an order of spins or orbitals brings, so the crystal may be unstable against one.", "The hull is built from a list of measured and predicted phases of these elements, in the same method. Most of those were relaxed by a learned potential and then loosely by DFT, which in a few left the potential's cell as it was.", "In our tests the cohesive energies of 22 transition metals missed by 0.4 eV per atom on average, and a compound carries its elements' errors in proportion.", "The states at the Fermi level are averaged over about 0.1 eV.", "A label such as Y1 counts that element's sites, in the structure's order.", "The formation energy is relative to hcp Y (ferromagnetic in r²SCAN, unlike the real metal; the moments lower that metal by about 40 meV per Y atom), ω-Zr (lower in r²SCAN than its usual form) and black P (measured enthalpies usually start from red P or else from white P, which lies higher).", "Our list of phases has no other structure of this formula, so none was compared."], "values": {"formation_energy_eV_per_atom": -1.782, "energy_above_hull_meV_per_atom": 12, "cohesive_energy_eV_per_atom": 5.73, "band_gap_eV": 0.0, "states_at_fermi_level_per_eV_per_atom": 0.21, "unenhanced_sommerfeld_coefficient_mJ_per_K2_per_mol_of_atoms": 0.48, "density_g_per_cm3": 4.64, "volume_Å3_per_atom": 21.57, "magnetic_order": "none", "dimensions_of_bonding": 3, "is_polar": false, "nearest_neighbours_Å": {"Zr–P": 2.71, "Y–P": 2.78}, "neighbours": {"Y1": "6 P at 2.85 Å [YP₆ octahedron]", "Y2": "6 P (2 at 2.78 and 4 at 2.79 Å) [YP₆ octahedron]", "Zr": "6 P (2 at 2.71 and 4 at 2.72 Å) [ZrP₆ octahedron]", "P1": "2 Zr at 2.72 Å and 4 Y (2 at 2.78 and 2 at 2.85 Å)", "P2": "1 Zr at 2.71 Å and 5 Y (4 at 2.79 and 1 at 2.85 Å)"}, "shortest_distances_of_other_pairs_Å": {"Y–Y": 3.93, "Zr–Zr": 3.93, "Y–Zr": 3.94}, "lowest_mixture_of_other_formulas": [{"formula": "YP", "space_group": "Fm-3m", "share_of_atoms": 0.75, "formation_energy_eV_per_atom": -1.872, "structure_is_from": "the Materials Project"}, {"formula": "ZrP", "space_group": "P6_3/mmc", "share_of_atoms": 0.25, "formation_energy_eV_per_atom": -1.557, "structure_is_from": "the Materials Project"}], "energy_above_that_mixture_meV_per_atom": 12}, "structure": {"cell": {"a": 7.9, "b": 11.123, "c": 3.928}, "sites": [["Y", "2a", 0, 0, 0], ["Y", "4f", 0.25, 0.25, 0.5], ["Zr", "2b", 0.5, 0, 0], ["P", "4h", 0.2612, 0, 0.5], ["P", "4i", 0, 0.2562, 0]], "relaxed_in": "r²SCAN", "before_relaxation": {"source": "a calculated one from the Alexandria database", "space_group": "Cmmm", "cell": {"a": 7.89, "b": 11.119, "c": 3.932}, "sites": [["Y", "2a", 0, 0, 0], ["Y", "4f", 0.25, 0.25, 0.5], ["Zr", "2b", 0.5, 0, 0], ["P", "4h", 0.2609, 0, 0.5], ["P", "4i", 0, 0.2561, 0]]}}, "notes_on_the_results": {"notes": ["Through its 6 P, Y1 shares edges with 10 Y and 2 Zr, and corners with 6 Zr. Through its 6 P, Y2 shares edges with 8 Y and 4 Zr, and corners with 6 Y (Y–P–Y 176 to 177°). Through its 6 P, Zr shares edges with 10 Y and 2 Zr, and corners with 6 Y.", "No lower state came from starting with parallel or opposed spins."]}, "run_times": {"relaxation_and_ground_state": ["The learned potential PET-MAD, first guess at the structure, which DFT may not use (8 atoms): 12 s on 4 vCPUs (AMD EPYC).", "r²SCAN single point, 10 runs (8 atoms): from 7 s (225 k-points, light settings) to 15 s (540 k-points) on 4 vCPUs (AMD EPYC), summing to 1.7 min.", "r²SCAN single point, 4 runs (16 atoms, spin-polarised, light settings): from 9 s (5×5×5 k-mesh) to 14 s (160 k-points) on 16 vCPUs (AMD EPYC), summing to 45 s.", "r²SCAN relaxation (8 atoms, 240 k-points, 5 steps): 8 s on 16 vCPUs (AMD EPYC).", "r²SCAN single point with band energies (8 atoms, 250 k-points, bands at 198 k-points): 7 s on 16 vCPUs (AMD EPYC).", "Together these used 23 vCPU-minutes."]}}